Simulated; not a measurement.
{"formula": "Ag2Nb(S2)(P2S6)", "space_group": "Pnma", "property": "a calculation that gave no result", "of": "the gap in a hybrid made for molecules, with unscreened exchange at long range", "method": {"name": "a long-range corrected hybrid, starting from the crystal as relaxed in r²SCAN", "program": "The DFT code and perhaps", "settings": {"hybrid": "LC-wPBE"}, "in_general": "CAM-B3LYP (Yanai et al., 2004) and LC-ωPBE (Vydrov and Scuseria, 2006) lack a crystal's screening. Spin–orbit coupling and zero-point motion are left out. Allowing for those, in our tests CAM-B3LYP's gaps were 1 to 3 eV too wide in semiconductors and main-group oxides, and LC-ωPBE's 4 to 5, reaching 5 and 7 with partly filled d shells. CAM-B3LYP was within about 1 eV in alkali halides and alkaline-earth fluorides. The DFT code gives the levels and the moments. Our own scripts find the band edges, taking levels between the k-mesh's points from a like hybrid of shorter range."}, "notes": ["Its times may leave out other runs that it had begun."], "structure": {"cell": {"a": 12.395, "b": 26.633, "c": 6.813}, "sites": [["Ag", "8d", 0.0819, 0.0552, -0.0039], ["Ag", "8d", 0.1559, 0.0395, 0.5436], ["Nb", "8d", 0.1385, 0.696, 0.9753], ["P", "8d", 0.1128, 0.6064, 0.3172], ["P", "8d", 0.1646, 0.6073, 0.6352], ["S", "4c", 0.0268, 0.25, 0.049], ["S", "4c", 0.1963, 0.25, 0.5051], ["S", "4c", 0.2911, 0.25, 0.7453], ["S", "4c", 0.4335, 0.25, 0.2084], ["S", "8d", 0.0136, 0.6644, 0.2591], ["S", "8d", 0.0284, 0.6215, 0.7892], ["S", "8d", 0.0373, 0.538, 0.2902], ["S", "8d", 0.2469, 0.541, 0.6813], ["S", "8d", 0.2373, 0.166, 0.1872], ["S", "8d", 0.2475, 0.6206, 0.1576]], "relaxed_in": "r²SCAN", "starting_structure": "a measured one from the Crystallography Open Database"}, "notes_on_the_results": {"notes": ["The run of LC-ωPBE didn't finish."]}, "run_times": {"this_calculation": ["LC-ωPBE single point (104 atoms, 4 k-points): 28 min on 32 vCPUs (AMD EPYC).", "The DFT code, double-range-separated hybrid single point with band energies, unfinished (104 atoms, 4 k-points, bands at 1 k-point): 10 h on 32 vCPUs (Intel Xeon).", "Together these used 335 vCPU-hours."]}}